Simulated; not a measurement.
{"material": "amorphous Mg₇₀Cu₃₀", "nominal_atomic_percent": {"Cu": 30.0, "Mg": 70.0}, "how_its_cells_were_made": "The learned potential PET-MAD-S 1.6 cooled 6 melts of about 100 atoms (starting temperature 1300 to 1400 K) at 14 to 15 K/ps, with its pressure corrected to DFT's, to 45% of their starting temperature, and then to 300 K in a few ps. VASP, in r²SCAN at one k-point, without spin, then relaxed each glass's atoms and volume at 0 K. So fast a quench leaves more disorder than a real glass has, and the composition may really crystallise or unmix.", "cell": "Number 4 of 6. One cell's values scatter about the glass's.", "atoms_in_the_cell": {"Cu": 30, "Mg": 70}, "structure": {"method": "A learned potential's quench, relaxed in r²SCAN by VASP.", "cubic_cell_side_angstrom": 12.258, "positions_angstrom": {"Cu": [[5.58, 2.62, 0.2], [11.76, 6.65, 11.57], [1.18, 7.54, 9.93], [3.03, 0.12, 9.03], [7.98, 10.64, 6.8], [9.38, 10.44, 11.62], [11.02, 1.35, 7.8], [4.48, 1.77, 4.38], [7.29, 0.0, 10.82], [10.94, 10.01, 3.66], [4.65, 3.6, 8.46], [5.21, 0.15, 0.1], [2.31, 2.44, 5.75], [7.69, 7.04, 2.36], [9.69, 6.08, 1.29], [8.34, 8.29, 7.81], [11.66, 2.26, 5.28], [2.51, 2.5, 8.4], [1.8, 2.02, 3.49], [6.05, 11.71, 8.06], [12.2, 8.5, 8.05], [4.37, 4.6, 1.03], [6.61, 2.13, 7.87], [4.83, 6.05, 8.14], [2.37, 6.64, 4.83], [3.33, 10.75, 7.05], [6.9, 6.54, 6.97], [5.63, 5.82, 2.74], [11.84, 2.83, 2.81], [8.74, 9.25, 2.2]], "Mg": [[3.17, 6.86, 2.38], [12.13, 0.23, 3.81], [5.77, 3.75, 5.99], [2.58, 11.94, 11.64], [2.29, 5.91, 11.97], [10.2, 12.13, 5.9], [8.52, 0.58, 8.42], [2.97, 4.78, 6.57], [0.05, 3.98, 11.23], [4.29, 1.15, 6.96], [0.24, 3.52, 7.39], [3.82, 7.75, 10.08], [1.7, 8.67, 12.23], [0.67, 8.15, 3.48], [3.73, 4.19, 3.72], [6.34, 3.0, 2.93], [5.17, 4.82, 10.73], [2.85, 12.02, 4.47], [1.83, 3.71, 1.52], [0.77, 10.03, 5.92], [11.05, 8.63, 1.06], [10.98, 11.0, 8.57], [3.98, 10.18, 1.3], [0.56, 1.22, 9.83], [7.67, 2.76, 10.77], [7.05, 1.0, 5.53], [0.93, 4.43, 4.42], [0.06, 6.7, 6.1], [7.62, 5.45, 4.45], [9.18, 2.94, 6.39], [10.31, 4.54, 3.96], [2.37, 5.13, 9.25], [5.76, 12.12, 2.87], [4.88, 10.62, 10.29], [7.83, 10.1, 9.54], [5.53, 8.9, 7.66], [5.56, 10.8, 5.51], [7.26, 4.88, 0.8], [4.95, 6.74, 5.26], [10.0, 3.33, 0.92], [6.96, 10.43, 0.51], [5.19, 1.35, 9.92], [1.15, 0.49, 7.02], [8.39, 7.95, 12.2], [6.87, 7.18, 9.74], [3.34, 9.13, 4.55], [3.62, 1.44, 1.75], [2.58, 7.81, 7.33], [9.41, 1.72, 3.52], [11.65, 5.97, 8.95], [12.01, 10.84, 11.47], [8.37, 10.97, 4.01], [1.76, 10.1, 9.17], [5.36, 7.32, 0.42], [0.32, 1.27, 0.8], [7.72, 1.11, 0.94], [2.98, 2.73, 11.18], [10.44, 8.43, 10.04], [9.5, 6.07, 6.81], [12.16, 5.75, 1.78], [10.03, 7.45, 3.66], [9.99, 0.76, 11.08], [10.29, 9.11, 6.26], [9.39, 5.46, 10.94], [1.1, 10.71, 2.02], [7.62, 8.36, 5.25], [7.34, 4.53, 8.48], [10.15, 3.26, 9.22], [5.97, 8.84, 2.97], [10.17, 11.53, 1.63]]}}, "density": {"method": "The volume that VASP's r²SCAN gave after the learned potential's quench.", "known_error": "Against 31 measured amorphous metals it was 3% high on average, and its root-mean-square error in a change was 9%.", "g_per_cm3": 3.25}, "resistivity": {"method": "Calculated by the Kubo–Greenwood formula, in r²SCAN without spin, by our plane-wave PAW DFT code, at 500 eV on a shifted 3×3×3 mesh. The formula's delta function is broadened to a half-width of 0.1 eV at 1/e of its height. The conductivity is averaged over the axes. The structure is VASP's relaxed one, with no thermal motion, so the temperature enters only by the Fermi function. Spin–orbit coupling, localisation beyond the cell, and a real sample's impurities, voids and surfaces are left out.", "known_error": "It narrowly missed our bar on 93 measured amorphous metals with under 40% of Mn, Fe and Co. It was about 10% low on average, and the root-mean-square error of the logarithm was 26% (32% among films), against 53% for one constant. By a split made afterwards, the 71 that are based on transition metals give 21% against 28%, with 83% of clearly different pairs in the right order, where our bar is 85%. All ten that measure over 300 µΩ cm came out at 0.4 to 0.7 of that. Only one of the 93 held nitrogen, and none was a boride or phosphide of an early transition metal.", "cautions": ["Some of these results are doubtful; see the notes after them."], "at_300_k_microohm_cm": 56.6, "at_other_broadenings_microohm_cm": {"0.05 eV": 64.2, "0.2 eV": 62.5, "0.4 eV": 77.2}, "notes_on_the_results": {"cautions": ["In this cell, the program found no broadening at which the conductivity is level at 300 K.", "Among the 16 checked alloys that were calculated at under 100 µΩ cm, one constant did nearly as well as this method (27% against 24%), and so good a conductor can need a larger cell."]}}, "density_of_states": {"method": "Our sums over the same levels, in r²SCAN without spin, by our plane-wave PAW DFT code, each broadened by exp(−x²/s²) with s = 0.15 eV, and counting both spins.", "known_error": "It wasn't checked against measurements. A measured Sommerfeld coefficient is larger than the bare one, by the electrons' coupling to vibrations and spins.", "at_the_fermi_level_per_ev_and_atom": 0.28}, "run_times": ["r²SCAN ground state and Kubo–Greenwood sums in our DFT code (100 atoms): 209 s on 16 vCPUs (AMD EPYC)."]}